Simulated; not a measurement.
{"formula": "Pb4IF7", "space_group": "Cmcm", "property": "electronic permittivity and Born charges", "method": {"name": "HSE06 perturbation theory, with the ions held, on the structure from r²SCAN", "program": "dft", "known_error": "In our tests of HSE06 on 19 crystals without moments, the electronic permittivity was typically 2% from the measured one, and at worst 35% too low."}, "notes": ["The indices and the reflectance, at normal incidence, hold well below the gap and above the vibrations, and the polarisability is by Clausius and Mossotti's relation. A single permittivity is a mean over directions, and the single index and the reflectance follow from the mean electronic permittivity. The principal indices are listed lowest first, and the birefringence is their spread.", "Tensors have x along a and y in the plane of a and b, and a Born tensor is that of the atom at its site's listed position, with a row for each direction of the field. An element's sites are numbered in the structure's order.", "The values leave out spin–orbit coupling.", "The remaining notes are on the crystal's structure and ground state.", "Without spin–orbit coupling, the gap in r²SCAN of a halide of Tl or Pb is typically about 10% too narrow.", "With spin–orbit coupling a gap in r²SCAN is usually too narrow, so it needn't be nearer the real one than the gap without."], "caution": "Some of these results are doubtful; see the notes after them.", "values": {"electronic_permittivity": 3.82, "refractive_index": 1.96, "principal_refractive_indices": [1.904, 1.976, 1.986], "birefringence": 0.082, "reflectance_below_the_gap": 0.105, "electronic_polarisability_Å3_per_formula_unit": 26.5, "electronic_permittivity_tensor": [[3.9, 0, 0], [0, 3.62, 0], [0, 0, 3.94]], "born_charges_e": [{"site": "Pb1", "mean": 3.41, "tensor": [[3.13, 0, 0], [0, 3.72, 0], [0, 0, 3.4]]}, {"site": "Pb2", "mean": 3.41, "tensor": [[3.47, 0, 0], [0, 3.54, 0], [0, 0, 3.23]]}, {"site": "Pb3", "mean": 3.5, "tensor": [[3.65, 0, 0], [0, 3.06, 0], [0, 0, 3.78]]}, {"site": "Pb4", "mean": 3.37, "tensor": [[3.44, 0, 0], [0, 3.34, 0], [0, 0, 3.31]]}, {"site": "I", "mean": -1.64, "tensor": [[-1.81, 0, 0], [0, -1.22, 0], [0, 0, -1.88]]}, {"site": "F1", "mean": -1.69, "tensor": [[-1.17, 0, 0], [0, -2.68, 0], [0, 0, -1.21]]}, {"site": "F2", "mean": -1.68, "tensor": [[-1.74, 0, 0], [0, -1.6, 0.29], [0, 0.15, -1.71]]}, {"site": "F3", "mean": -1.75, "tensor": [[-1.81, -0.14, 0.52], [-0.18, -1.64, 0.29], [0.54, 0.27, -1.8]]}]}, "structure": {"cell": {"a": 6.093, "b": 24.964, "c": 6.018}, "sites": [["Pb", "4c", 0, 0.0465, 0.25], ["Pb", "4c", 0, 0.4414, 0.25], ["Pb", "4c", 0, 0.6737, 0.25], ["Pb", "4c", 0, 0.848, 0.25], ["I", "4c", 0, 0.2502, 0.25], ["F", "4c", 0, 0.9387, 0.25], ["F", "8e", 0.2744, 0, 0], ["F", "16h", 0.2327, 0.3795, 0.5197]], "relaxed_in": "r²SCAN", "starting_structure": "a calculated one from the Materials Project"}, "ground_state": {"method": "r²SCAN", "program": "dft", "energy_above_hull_meV_per_atom": 2, "magnetic_order": "none"}, "notes_on_the_results": {"notes": ["Those differ slightly, which adds to the error of any difference between the runs, and can by itself fail a check.", "The field's k-mesh was a little too coarse. So HSE06's response is corrected by two thirds of the change that r²SCAN shows from that mesh to a converged one, since HSE06's electronic permittivity changed by about that share in our tests. Uncorrected, the mean electronic permittivity is 3.80.", "The structure's stability wasn't tested in HSE06. In r²SCAN a vibration at Γ is imaginary, at 35i cm⁻¹."]}, "run_times": {"this_property": ["HSE06 single point (24 atoms, 9 k-points): 22 s on 16 vCPUs (Intel Xeon).", "HSE06 DFPT permittivity and Born charges with their ground state (24 atoms, 9 k-points): 17 min on 16 vCPUs (Intel Xeon).", "r²SCAN DFPT permittivity and Born charges with their ground state (24 atoms, 9 k-points): 2.7 min on 16 vCPUs (Intel Xeon).", "r²SCAN DFPT permittivity and Born charges with their ground state (24 atoms, 20 k-points, further k-points of its own for the field's response): 36 s on 16 vCPUs (AMD EPYC).", "Together these used 5.4 vCPU-hours."]}}